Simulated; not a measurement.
{"formula": "RbCa(NH2)3", "space_group": "C2/c", "property": "band gap under pressure", "method": {"name": "r²SCAN, from cells of slightly less and more volume with the shape and atoms relaxed, at 0 K", "program": "dft", "known_error": "In our tests of r²SCAN on nine mostly stiff crystals without moments, the gap's dE/d ln V was on average 1.0 eV from the measured one and its dE/dP 7 meV per GPa, though a soft crystal's error per GPa can be many times that."}, "notes": ["The remaining notes are on the crystal's structure and ground state.", "The gap in r²SCAN is typically 20 to 30% too narrow, by our tests."], "caution": "Some of these results are doubtful; see the notes after them.", "structure": {"cell": {"a": 7.096, "b": 11.754, "c": 6.621, "beta": 110.56}, "sites": [["Rb", "4e", 0, 0.2891, 0.25], ["Ca", "4a", 0, 0, 0], ["N", "4e", 0, 0.8399, 0.25], ["N", "8f", 0.2489, 0.0741, 0.3434], ["H", "8f", 0.1156, 0.2146, 0.8237], ["H", "8f", 0.1634, 0.367, 0.6948], ["H", "8f", 0.1519, 0.4916, 0.6017]], "relaxed_in": "r²SCAN", "starting_structure": "a measured one from the Crystallography Open Database"}, "values": {"gap_slope_with_pressure_meV_per_GPa": 189, "gap_slope_with_log_volume_eV": -2.59, "least_direct_gap_slope_with_log_volume_eV": -2.87, "hydrostatic_bulk_modulus_GPa": 13.7}, "ground_state": {"method": "r²SCAN", "program": "dft", "energy_above_hull_meV_per_atom": 0, "band_gap_eV": 2.59, "magnetic_order": "none"}, "notes_on_the_results": {"notes": ["With 2% less and more volume (steps of 0.02 in ln V), and the shape and atoms relaxed, the pressure changes by +0.29 and −0.25 GPa, which is a bulk modulus of 13.7 GPa. Each 1% of volume changes a by 0.94%, b by 0.14% and c by 0.01%, and the angles too.", "The r²SCAN gap changes by +53 meV when squeezed and by −50 meV when stretched, so dE/d ln V is −2.59 eV and dE/dP is 189.5 meV per GPa.", "The least direct gap changes by +58 meV when squeezed and by −57 meV when stretched, so its dE/d ln V is −2.87 eV and its dE/dP is 210.0 meV per GPa.", "Its elastic constants didn't settle whether the structure is mechanically stable, and these results are for it with its symmetry kept."]}, "run_times": {"this_property": ["r²SCAN relaxation in a fixed cell, 9 runs (22 atoms, 180 k-points): from 11 s (1 step) to 23 s (5 steps) on 16 vCPUs (AMD EPYC), summing to 2.4 min.", "r²SCAN single point with band energies, 3 runs (22 atoms, 36 k-points, bands at 44 k-points): 6 to 8 s each on 16 vCPUs (AMD EPYC), summing to 21 s.", "Together these used 45 vCPU-minutes."]}}